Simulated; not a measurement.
{"formula": "C10H10F6N2O4", "space_group": "P2_1/c", "property": "relaxed structure and formation energy", "method": {"name": "r²SCAN+rVV10", "program": "dft", "known_error": "On molecular and organic crystals with hydrogen in our tests, none with a Hubbard U, it put 14 formation energies 0.1 eV per atom below their measured enthalpies, and made volumes 5% too small, on average. Its competing phases and elements may have used any of our builds. Put on one zero, their energies agreed within 0.13 meV per atom in nine of ten, but about one magnetic run in fifty ended in another state."}, "notes": ["The hull is built from a list of measured and predicted phases of these elements, in the same method. Most of those were relaxed by a learned potential and then loosely by DFT, which in a few left the potential's cell as it was.", "The formation energy leaves out zero-point energy, which matters with so much hydrogen, and in our tests those of compounds rich in N–H bonds lay 0.06 to 0.19 eV per atom below their measured enthalpies.", "The cohesive energy is relative to free atoms, and not to free molecules.", "An organic compound can lie far above the hull and still keep, since its bonds change only over high barriers.", "The groups are judged by their atoms' distances, and leave out bonds to metals.", "A label such as C1 counts that element's sites, in the structure's order.", "The formation energy is relative to graphite, H₂ molecules, O₂ molecules, N₂ molecules and F₂ molecules.", "Our list of phases has no other structure of this formula, so none was compared.", "In a crystal of molecules, the gap in r²SCAN+rVV10 was typically 35 to 45% narrower than by G₀W₀ in our tests."], "structure": {"cell": {"a": 5.934, "b": 15.772, "c": 6.997, "beta": 101.01}, "sites": [["C", "4e", 0.0025, 0.0784, 0.4161], ["C", "4e", 0.1553, 0.5619, 0.9658], ["C", "4e", 0.1578, 0.0175, 0.3805], ["C", "4e", 0.429, 0.134, 0.9342], ["C", "4e", 0.4414, 0.7184, 0.5807], ["H", "4e", 0.0827, 0.7064, 0.101], ["H", "4e", 0.0814, 0.6636, 0.3156], ["H", "4e", 0.1708, 0.1845, 0.3329], ["H", "4e", 0.2767, 0.6103, 0.9426], ["H", "4e", 0.2816, 0.0319, 0.2896], ["O", "4e", 0.2283, 0.7142, 0.5215], ["O", "4e", 0.4453, 0.2207, 0.341], ["N", "4e", 0.0048, 0.1618, 0.3288], ["F", "4e", 0.2127, 0.146, 0.9593], ["F", "4e", 0.4171, 0.0907, 0.7659], ["F", "4e", 0.4644, 0.584, 0.4219]], "relaxed_in": "r²SCAN+rVV10", "before_relaxation": {"source": "a measured one from the Crystallography Open Database", "space_group": "P2_1/c", "cell": {"a": 5.966, "b": 16.09, "c": 7.219, "beta": 101.08}, "sites": [["C", "4e", 0.0021, 0.0781, 0.4274], ["C", "4e", 0.1595, 0.5583, 0.9672], ["C", "4e", 0.1625, 0.0209, 0.392], ["C", "4e", 0.4328, 0.1377, 0.9485], ["C", "4e", 0.4381, 0.7212, 0.5567], ["H", "4e", 0.075, 0.698, 0.097], ["H", "4e", 0.082, 0.663, 0.276], ["H", "4e", 0.148, 0.179, 0.351], ["H", "4e", 0.2682, 0.5986, 0.9461], ["H", "4e", 0.272, 0.0356, 0.3179], ["O", "4e", 0.2286, 0.7182, 0.4924], ["O", "4e", 0.4476, 0.2191, 0.3674], ["N", "4e", 0.0048, 0.1624, 0.3489], ["F", "4e", 0.2179, 0.1484, 0.9718], ["F", "4e", 0.4236, 0.0979, 0.7831], ["F", "4e", 0.4642, 0.5867, 0.416]]}}, "values": {"formation_energy_eV_per_atom": -0.802, "energy_above_hull_meV_per_atom": 212, "cohesive_energy_eV_per_atom": 4.76, "band_gap_eV": 4.78, "gap_is_direct": true, "least_direct_gap_eV": 4.78, "density_g_per_cm3": 1.74, "volume_Å3_per_atom": 10.04, "magnetic_order": "none", "covalent_groups_of_non_metals_per_formula_unit": {"C6H10N2": 1, "C2F3O2": 2}, "dimensions_of_bonding": 0, "is_polar": false, "nearest_neighbours_Å": {"H–N": 1.04, "C–H": 1.08, "C–O": 1.24, "C–F": 1.34, "C–C": 1.39}, "neighbours": {"C1": "2 C at 1.39 Å and 1 N at 1.45 Å", "C2 and C3": "1 H at 1.08 Å and 2 C at 1.39 Å (C–C–C 119°)", "C4": "3 F (2 at 1.34 and 1 at 1.35 Å) and 1 C at 1.55 Å", "C5": "2 O at 1.24 and 1.25 Å (128° apart) and 1 C at 1.55 Å", "H1, H2 and H3": "1 N at 1.04 to 1.05 Å, facing 1 O at 1.68 to 1.73 Å (N–H···O 154 to 179°)", "H4 and H5": "1 C at 1.08 Å", "O1 and O2": "1 C at 1.24 to 1.25 Å", "N": "3 H (2 at 1.04 and 1 at 1.05 Å) and 1 C at 1.45 Å", "F1, F2 and F3": "1 C at 1.34 to 1.35 Å"}, "lowest_mixture_of_other_formulas": [{"formula": "NH4(HF)3F", "space_group": "R3c", "share_of_atoms": 0.536, "formation_energy_eV_per_atom": -1.365, "structure_is_from": "the Materials Project"}, {"formula": "C", "share_of_atoms": 0.248}, {"formula": "CO2", "space_group": "Pa-3", "share_of_atoms": 0.188, "formation_energy_eV_per_atom": -1.384, "structure_is_from": "the Materials Project"}, {"formula": "N2", "space_group": "P4_2/mnm", "share_of_atoms": 0.018, "formation_energy_eV_per_atom": -0.047, "structure_is_from": "the Materials Project"}, {"formula": "CF4", "space_group": "C2/c", "share_of_atoms": 0.011, "formation_energy_eV_per_atom": -2.036, "structure_is_from": "the Materials Project"}], "energy_above_that_mixture_meV_per_atom": 212}, "measured": ["Measured at 100 K: a = 5.966 Å, b = 16.090 Å, c = 7.219 Å and β = 101.08° (Chemical Communications, 2006; COD 7101078). The relaxed volume is 5.5% smaller. In the measured cell, the relaxed fractional coordinates put every atom but H within 0.22 Å of its measured place, and every H within 0.29 Å. A measured place of H is often rough, above all where it was found with X-rays, which hardly see H and put it too near the atom that it is bonded to."], "notes_on_the_results": {"notes": ["DFT reaches this structure both by itself and after a learned potential has taken the relaxation's first steps. No distortion of lower symmetry was looked for, except any that an order of spins or orbitals brings, so the crystal may be unstable against one.", "Its volume ends 5% smaller than in the measured structure from which it began. The calculation leaves out thermal and zero-point expansion.", "The strongest bonds, judged by their lengths, form separate C₆H₁₀N₂ and C₂O₂F₃ groups, and the shortest contact between those is H–O at 1.68 Å. Between atoms other than H it is O–N at 2.70 Å.", "No moments survive from a start with parallel spins.", "The band gap is direct, at Γ. The conduction bands are as low at the zone-boundary point k = (0, 0, 0.5), to within 0.01 eV. Here k is in the reciprocal axes of the conventional cell."]}, "run_times": {"relaxation_and_ground_state": ["The learned potential PET-MAD, first guess at the structure, which DFT may not use (64 atoms): 32 s on 4 vCPUs (AMD EPYC).", "r²SCAN+rVV10 single point, 2 runs (64 atoms, spin-polarised): 13 s (16 k-points) and 25 s (18 k-points) on 16 vCPUs.", "r²SCAN+rVV10 relaxation, 3 runs (64 atoms): from 29 s (72 k-points, 2 steps) to 98 s (18 k-points, 15 steps) on 16 vCPUs (Intel Xeon), summing to 2.9 min.", "r²SCAN+rVV10 single point with band energies, 2 runs (64 atoms, 16 k-points): 27 s (bands at 49 k-points) and 48 s (bands at 47 k-points) on 16 vCPUs (Intel Xeon).", "Together these used 79 vCPU-minutes."]}}